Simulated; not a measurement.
{"formula": "Sb3Te2S", "space_group": "P-3m1", "property": "Bader charges", "method": {"name": "r²SCAN+rVV10, with Bader's analysis of the density", "program": "our DFT code", "known_error": "In our tests on over 100 crystals, our DFT code's and VASP's mean charges of an element differed by 0.01 e in the median, and by about 0.3 e at most, in perchlorates, where our DFT code's match a calculation with all the electrons."}, "notes": ["Sites are numbered by element in the order of the structure's list, and are given only where an element's atoms differ by 0.05 e or more.", "A Bader charge is not an oxidation state: in a salt it's usually smaller, and in an alloy it also counts how the atoms share the space.", "Our own script averages the atoms' charges, and gives any maximum of the density on a bond between two like atoms of a non-metal or metalloid to those atoms.", "Electrons between the atoms, as in an electride, count as an atom's unless the density has a maximum there.", "The values leave out spin–orbit coupling.", "The remaining notes are on the crystal's structure and ground state.", "The ground state's two gaps alone don't show whether spin–orbit coupling has inverted the bands."], "caution": "The crystal's structure or ground state is in some doubt; see the notes after the results.", "values": {"mean_charges_e": {"Sb": 0.55, "Te": -0.37, "S": -0.9}, "charges_of_unlike_sites_e": {"Sb1": 0.81, "Sb2": 0.8, "Sb3": 0.03}, "mean_basin_volumes_Å3": {"Sb": 27.0, "Te": 38.1, "S": 24.6}}, "structure": {"cell": {"a": 4.177, "c": 24.051}, "sites": [["Sb", "2c", 0, 0, 0.1378], ["Sb", "2d", "1/3", "2/3", 0.2746], ["Sb", "2d", "1/3", "2/3", 0.5328], ["Te", "2c", 0, 0, 0.347], ["Te", "2d", "1/3", "2/3", 0.0657], ["S", "2d", "1/3", "2/3", 0.7936]], "relaxed_in": "r²SCAN+rVV10", "starting_structure": "a calculated one, made by putting other elements into a structure from the Materials Project or the Crystallography Open Database and relaxing it with the learned potential PET-OMat"}, "ground_state": {"method": "r²SCAN+rVV10", "program": "our DFT code", "energy_above_hull_meV_per_atom": 10, "magnetic_order": "none"}, "notes_on_the_results": {"notes": ["The remaining notes are on the crystal's structure and ground state.", "The ground state's bands, in r²SCAN+rVV10, touch or overlap only slightly, and that functional can close a real gap."]}, "run_times": {"this_property": ["Our DFT code, r²SCAN+rVV10 single point with Bader charges (12 atoms, 144 k-points): 30 s on 4 vCPUs (AMD EPYC)."]}}